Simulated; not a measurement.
{"formula": "Co2IO6", "space_group": "P2/m", "property": "effective masses", "method": {"name": "r²SCAN+U without spin–orbit coupling or phonons, as the bare bands' conductivity masses, averaged over each edge's carriers at 300 K", "program": "The DFT code and BoltzTraP2 26.3.1"}, "notes": ["A carrier's mass is the harmonic mean over directions.", "The distance to the next band is the least at one k-point, among the states within 0.1 eV of the edge.", "The moments are held in their order, which a real crystal may have lost at 300 K. Another order, even of nearly the same energy, can halve or double a heavy mass.", "Values are capped at 50 mₑ. A heavier mass is only rough, and the interpolation's noise can make it far too light.", "These masses can depend strongly on the U, and with the same U two codes differed by a quarter in one of our tests. Real carriers in such a crystal may hop as small polarons, which are left out.", "Coordinates of k are in the reciprocal axes of the conventional cell.", "The remaining notes are on the crystal's structure and ground state.", "In our tests on oxides, the gap in r²SCAN with a U missed measured ones by 0.5 eV on average, and was about as often too wide as too narrow.", "r²SCAN+U can choose the wrong magnetic order, or give one to a crystal that really has none.", "With a U, an order of the d orbitals can distort a crystal far more than it really does."], "caution": "Some of these results are doubtful; see the notes after them.", "structure": {"cell": {"a": 4.777, "b": 8.407, "c": 5.133, "beta": 91.02}, "sites": [["Co", "2i", 0, 0.1932, 0], ["Co", "2l", 0.5, 0.3055, 0.5], ["I", "1c", 0, 0, 0.5], ["I", "1e", 0.5, 0.5, 0], ["O", "2m", 0.1941, 0, 0.8144], ["O", "2n", 0.3001, 0.5, 0.3115], ["O", "4o", 0.2262, 0.163, 0.3531], ["O", "4o", 0.2802, 0.3406, 0.8324]], "relaxed_in": "r²SCAN+U (U = 2.3 eV on Co)", "starting_structure": "a calculated one from the Alexandria database"}, "values": {"electron_mass_mₑ": 5.0, "electron_masses_by_direction_mₑ": {"at 12° from the normal to the ab plane": 1.9, "at 12° from a": 17, "along b": "over 50"}, "electron_density_of_states_mass_mₑ": 8.7, "effective_density_of_conduction_states_at_300_K_per_cm3": 6.5e+20, "conduction_bottom_at": "zone-boundary point k = (0.5, 0, −0.5)", "distance_to_the_next_conduction_band_of_its_spin_eV": 0.31, "hole_mass_mₑ": 16, "hole_masses_by_direction_mₑ": {"at 19° from [101]": 7.3, "at 23° from [10−1]": 25, "along b": "over 50"}, "hole_density_of_states_mass_mₑ": 22, "effective_density_of_valence_states_at_300_K_per_cm3": 2.5e+21, "valence_top_at": "zone-boundary point k = (0, 0.5, 0)", "distance_to_the_next_valence_band_of_its_spin_eV": 0.04}, "ground_state": {"method": "r²SCAN+U", "program": "dft", "energy_above_hull_meV_per_atom": 25, "magnetic_order": "antiferromagnetic", "kind_of_order_is_decided_in_this_method": false}, "notes_on_the_results": {"notes": ["Electrons, whose edge lies at the zone-boundary point k = (0.5, 0, −0.5): 1.85 mₑ at 12° from the normal to the ab plane, 17.1 at 12° from a and 210 along b, with a harmonic mean of 4.98. Their density-of-states mass, with all bands and valleys, is 8.74 mₑ. At the edge's own wavevector, the next band of its spin lies 0.50 eV higher. Among the states within 0.1 eV of the edge, that vertical distance falls to about 0.31 eV.", "Holes, whose edge lies at the zone-boundary point k = (0, 0.5, 0): 7.32 mₑ at 19° from [101], 24.8 at 23° from [10−1] and 65 along b, with a harmonic mean of 15.6. Their density-of-states mass, with all bands and valleys, is 21.5 mₑ. At the edge's own wavevector, the next band of its spin lies 0.30 eV lower. Among the states within 0.1 eV of the edge, that vertical distance falls to about 0.04 eV.", "The gap of these bands, 0.91 eV, is well under HSE06's, 1.79, but HSE06 can overstate the gaps of such compounds, so either may be the nearer.", "The remaining notes are on the crystal's structure and ground state.", "The crystal's relaxation began in space group Pnnm with 18 atoms in the primitive cell, and didn't keep that symmetry."], "on_the_method": {"known_error": "We have no test on magnets or on bands as narrow as its electrons' and holes', whose masses depend strongly on the functional and the U, and whose real carriers often hop as small polarons."}}, "run_times": {"this_property": ["r²SCAN+U single point with band energies, 6 runs (18 atoms, 192 k-points, spin-polarised): from 44 s (bands at 1 k-point) to 3.0 min (bands at 296 k-points) on 16 vCPUs, summing to 9.5 min.", "BoltzTraP2, band interpolation and Boltzmann transport (18 atoms, 12 bands, 491 irreducible k-points): 13 s on 4 vCPUs (AMD EPYC).", "Together these used 2.5 vCPU-hours."]}}